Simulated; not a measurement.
{"formula": "BaCaVO(PO4)2", "space_group": "P2_1/c", "property": "electric field gradients and quadrupole couplings", "method": {"name": "r²SCAN+U (U = 1 eV on V)", "program": "dft", "known_error": "In our tests on 74 crystals, none a known magnet or with a U, 83 quadrupole couplings lay typically 10% from the measured ones, but small ones can be far off, and in four salts with nearly degenerate d orbitals Fe's Mössbauer splittings were mostly 1.6 to 3 times too large."}, "notes": ["The gradients are for atoms at rest. Vzz is the tensor's principal value of largest size. A coupling is the size of eQVzz/h, for the isotope's tabulated quadrupole moment Q (Stone, IAEA, INDC(NDS)-0833, 2021). A site's number counts its element's sites in the structure's order.", "The gradients are those of the magnetic state, whose order, uneven filling of the orbitals or slight distortion can give a site a gradient or an asymmetry that the structure's symmetry forbids. Where it makes a site's atoms differ, the largest is given. An NQR line leaves out the hyperfine field of that order, which would split it.", "The remaining notes are on the crystal's structure and ground state.", "r²SCAN+U can choose the wrong magnetic order, or give one to a crystal that really has none.", "A U can give moments to a compound with one d electron that really has none, as it does the metal SrVO₃, and VO₂, whose ions really pair."], "caution": "Some of these results are doubtful; see the notes after them.", "structure": {"cell": {"a": 7.307, "b": 7.053, "c": 14.474, "beta": 101.62}, "sites": [["Ba", "4e", 0.1211, 0.2347, 0.0718], ["Ca", "4e", 0.3114, 0.0193, 0.8395], ["V", "4e", 0.3456, 0.5155, 0.8323], ["P", "4e", 0.038, 0.7235, 0.1994], ["P", "4e", 0.3779, 0.7241, 0.9989], ["O", "4e", 0.0033, 0.6179, 0.6268], ["O", "4e", 0.1359, 0.5482, 0.1744], ["O", "4e", 0.1522, 0.7141, 0.7979], ["O", "4e", 0.1615, 0.1793, 0.2806], ["O", "4e", 0.2387, 0.5599, 0.9753], ["O", "4e", 0.2837, 0.5827, 0.4956], ["O", "4e", 0.4536, 0.5301, 0.7457], ["O", "4e", 0.4785, 0.201, 0.4076], ["O", "4e", 0.4868, 0.7208, 0.915]], "relaxed_in": "r²SCAN+U (U = 1 eV on V)", "starting_structure": "a measured one from the Crystallography Open Database"}, "values": {"sites": {"Ba": {"Vzz_1e21_V_per_m2": -10.2, "asymmetry": 0.95, "isotope": "137Ba", "quadrupole_coupling_size_MHz": 58.2, "highest_NQR_line_MHz": 33.2}, "Ca": {"Vzz_1e21_V_per_m2": -1.73, "asymmetry": 0.82, "isotope": "43Ca", "quadrupole_coupling_size_MHz": 1.71, "highest_NQR_line_MHz": 0.34}, "V": {"Vzz_1e21_V_per_m2": 6.25, "asymmetry": 0.15, "Vzz_axis": "towards a neighbouring O", "isotope": "51V", "quadrupole_coupling_size_MHz": 7.86, "highest_NQR_line_MHz": 1.68}, "P1": {"Vzz_1e21_V_per_m2": -3.83, "asymmetry": 0.52}, "P2": {"Vzz_1e21_V_per_m2": 2.56, "asymmetry": 0.74}, "O1": {"Vzz_1e21_V_per_m2": 7.72, "asymmetry": 0.22, "isotope": "17O", "quadrupole_coupling_size_MHz": 4.78, "highest_NQR_line_MHz": 1.42}, "O2": {"Vzz_1e21_V_per_m2": 7.83, "asymmetry": 0.19, "isotope": "17O", "quadrupole_coupling_size_MHz": 4.85, "highest_NQR_line_MHz": 1.44}, "O3": {"Vzz_1e21_V_per_m2": 8.8, "asymmetry": 0.59, "isotope": "17O", "quadrupole_coupling_size_MHz": 5.45, "highest_NQR_line_MHz": 1.54}, "O4": {"Vzz_1e21_V_per_m2": 8.76, "asymmetry": 0.57, "isotope": "17O", "quadrupole_coupling_size_MHz": 5.42, "highest_NQR_line_MHz": 1.54}, "O5": {"Vzz_1e21_V_per_m2": 7.95, "asymmetry": 0.42, "isotope": "17O", "quadrupole_coupling_size_MHz": 4.92, "highest_NQR_line_MHz": 1.43}, "O6": {"Vzz_1e21_V_per_m2": 7.75, "asymmetry": 0.03, "isotope": "17O", "quadrupole_coupling_size_MHz": 4.8, "highest_NQR_line_MHz": 1.44}, "O7": {"Vzz_1e21_V_per_m2": -1.52, "asymmetry": 0.49, "isotope": "17O", "quadrupole_coupling_size_MHz": 0.939, "highest_NQR_line_MHz": 0.27}, "O8": {"Vzz_1e21_V_per_m2": 9.17, "asymmetry": 0.34, "isotope": "17O", "quadrupole_coupling_size_MHz": 5.67, "highest_NQR_line_MHz": 1.67}, "O9": {"Vzz_1e21_V_per_m2": 7.36, "asymmetry": 0.76, "isotope": "17O", "quadrupole_coupling_size_MHz": 4.55, "highest_NQR_line_MHz": 1.25}}}, "ground_state": {"method": "r²SCAN+U", "program": "dft", "energy_above_hull_meV_per_atom": 0, "magnetic_order": "ferromagnetic", "kind_of_order_is_decided_in_this_method": false}, "notes_on_the_results": {"notes": ["By Löwdin's projections, V's d orbitals hold 3.21 electrons, and dxy + dx²−y² − (dxz + dyz)/2 − dz² is +0.36, with z along the axis of Vzz. These counts move charge from anions to cations, so they compare only between sites with like neighbours, and to about 0.03 electron. A positive imbalance makes Vzz more positive, but uneven p orbitals, which aren't counted, often outweigh it.", "Where the asymmetry is near 1, Vzz's sign and axis say little.", "The remaining notes are on the crystal's structure and ground state.", "The magnetic order is undecided, since the lowest states are too close to rank with confidence.", "The electrons with a U may settle in several states, and this is the lowest that a search found in this cell."]}, "run_times": {"this_property": ["r²SCAN+U single point with electric field gradients (56 atoms, 60 k-points, spin-polarised): 1.8 min on 16 vCPUs (AMD EPYC).", "r²SCAN+U single point (56 atoms, 60 k-points, spin-polarised): 2.0 min on 16 vCPUs (AMD EPYC).", "Together these used 61 vCPU-minutes."]}}